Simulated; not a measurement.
{"formula": "K2As2Se3S", "space_group": "P1", "property": "spin–orbit splittings at the band edges", "method": {"name": "r²SCAN with spin–orbit coupling", "program": "dft", "known_error": "In our tests on 11 semiconductors with no atom heavier than tellurium, r²SCAN's split-off energies were typically 5% under the measured ones (in Carrier and Wei, arXiv:cond-mat/0403409), while its gaps are usually too narrow, and its spin splittings have had only one test against measurement (Sakano et al., arXiv:1205.3005)."}, "notes": ["The bands, and so the gap, were made self-consistent with spin–orbit coupling, with no atom moved.", "Coordinates of k are in the reciprocal axes of the conventional cell.", "The remaining notes are on the crystal's structure and ground state.", "The gap in r²SCAN+rVV10 is typically 20 to 30% too narrow, by our tests."], "caution": "The crystal's structure or ground state is in some doubt; see the notes after the results.", "structure": {"cell": {"a": 6.261, "b": 6.508, "c": 6.777, "alpha": 114.98, "beta": 101.86, "gamma": 97.65}, "sites": [["K", "1a", 0, 0, 0], ["K", "1a", 0.3648, 0.7229, 0.4339], ["As", "1a", 0.6141, 0.4465, -0.039], ["As", "1a", 0.7888, 0.3263, 0.4605], ["Se", "1a", 0.4254, 0.2761, 0.5396], ["Se", "1a", 0.5134, 0.1013, -0.0042], ["Se", "1a", 0.9811, 0.4596, 0.9047], ["S", "1a", 0.8615, 0.6683, 0.4709]], "relaxed_in": "r²SCAN+rVV10", "starting_structure": "a calculated one from the Open Quantum Materials Database"}, "values": {"r²SCAN_gap_without_the_coupling_eV": 1.62, "r²SCAN_gap_with_the_coupling_eV": 1.57, "valence_top_at": "near k = (0.06, 0.17, −0.19)", "conduction_bottom_at": "near k = (0.48, −0.54, 0.34)", "valence_spin_splitting_meV": 49, "conduction_spin_splitting_meV": 13}, "ground_state": {"method": "r²SCAN+rVV10", "program": "dft", "energy_above_hull_meV_per_atom": 27, "magnetic_order": "none"}, "notes_on_the_results": {"notes": ["Without the coupling, neither edge is a threefold level that lies clear of the other bands, so no split-off energy is given.", "Spins at the valence edge: the band's two branches lie 49 meV apart, with their spins roughly along [2 3 0]. The edge is a valley away from the k-points at which time reversal makes them meet, so it has no linear coefficient. Of such points the band comes nearest to the edge at Γ, 65 meV lower, near which its branches part by 2αk, with α of 0.21 eV Å roughly along [1 1 3], 0.10 roughly along [3 −1 0], and next to nothing at right angles to both.", "Spins at the conduction edge: the band's two branches lie 13 meV apart, with their spins roughly along [1 3 1]. The edge is a valley away from the k-points at which time reversal makes them meet, so it has no linear coefficient. Of such points the band comes nearest to the edge at the zone-boundary point k = (0.5, 0.5, −0.5), 22 meV higher, near which its branches part by 2αk, with α of 0.06 eV Å roughly along [0 0 1] and next to nothing across it.", "The remaining notes are on the crystal's structure and ground state.", "The crystal's relaxation moved far from the starting structure."]}, "run_times": {"this_property": ["r²SCAN single point (8 atoms, 48 k-points): 20 s on 4 vCPUs (Intel Xeon).", "r²SCAN single point (8 atoms, 180 k-points): 16 s on 16 vCPUs (Intel Xeon).", "r²SCAN single point with band energies (8 atoms, 48 k-points, bands at 162 k-points): 18 s on 16 vCPUs (Intel Xeon).", "r²SCAN single point with band energies, 3 runs (8 atoms, 48 k-points): from 32 s (bands at 15 k-points) to 52 s (bands at 60 k-points) on 4 vCPUs (Intel Xeon), summing to 2.2 min.", "r²SCAN+SOC single point with band energies (8 atoms, 48 k-points, with a search for the band edges over many further k-points): 65 s on 16 vCPUs (Intel Xeon).", "Together these used 36 vCPU-minutes."]}}